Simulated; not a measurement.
{"formula": "ZrTiNi4", "space_group": "F-43m", "property": "orbital make-up of the electronic states", "method": {"name": "r²SCAN, with Löwdin's projections of the states", "program": "our DFT code", "known_error": "In our tests on 61 crystals, our DFT code and VASP agreed within 0.05 eV on a centre and 1 point on a share nine times in ten, but another choice of orbitals often changes a share by 10 to 60% of itself, and typically moves a centre by 0.1 eV, or by 0.3 for an early metal's d and 0.7 for a metal's p."}, "notes": ["Our DFT code projects the states on free atoms' orbitals, made orthogonal by Löwdin's method, and our own script averages over energy, so counts and shares are approximate.", "A shell's centre is the mean energy of the middle 80% of its filled states, over all its element's atoms, and its marks are the means around their 10% and 90% points. Its count includes its share of the bonds, so a formally empty shell has one too.", "Energies are from the Fermi level, and states are counted down to −12 eV, or −17 for Zr 4d and Ti 3d. A shell may have gaps between its marks, so its centre is a mean and needn't be a level. Weight in a distant band can pull a mark far out, and the centre too.", "Densities of states are of both spins, and are converged to about 5%, except beside narrow peaks and in dips. Those at the Fermi level are averaged over about 0.1 eV, so beside a steep edge they take in its tail.", "The rest of the states lies in shells that aren't named, such as most elements' outer s, or in no orbital, as between the atoms. Most metals' empty p shells aren't projected on, so their neighbours' counts and shares take in part of that weight."], "values": {"filled_shells": {"Zr 4d": {"electrons_per_atom": 3.2, "centre_eV": -2.8, "lower_mark_eV": -4.9, "upper_mark_eV": -0.6}, "Ti 3d": {"electrons_per_atom": 2.8, "centre_eV": -2.14, "lower_mark_eV": -4.4, "upper_mark_eV": -0.3}, "Ni 3d": {"electrons_per_atom": 8.8, "centre_eV": -2.4, "lower_mark_eV": -3.9, "upper_mark_eV": -0.9}}, "states_at_the_fermi_level_per_eV_per_atom": 1.04, "mean_states_per_eV_per_atom_in_ranges_from_the_fermi_level": {"−1.5 to 0 eV": 1.28, "−0.3 to 0 eV": 0.77, "0 to 0.3 eV": 1.43, "0 to 1.5 eV": 1.12}, "shares_at_the_fermi_level_percent": {"Ni 3d": 44, "Ti 3d": 28, "Zr 4d": 15, "the rest": 13}, "states_at_the_fermi_level_per_eV_per_atom_of_its_element": {"Zr 4d": 0.95, "Ti 3d": 1.73, "Ni 3d": 0.69}}, "structure": {"cell": {"a": 6.784}, "sites": [["Zr", "4a", 0, 0, 0], ["Ti", "4c", 0.25, 0.25, 0.25], ["Ni", "16e", 0.6243, 0.6243, 0.6243]], "relaxed_in": "r²SCAN", "starting_structure": "a calculated one from the Alexandria database"}, "ground_state": {"method": "r²SCAN", "program": "our DFT code", "energy_above_hull_meV_per_atom": 94, "magnetic_order": "none"}, "notes_on_the_results": {"notes": ["Within 1.5 eV of the Fermi level the density of states, per eV and atom and averaged over about 0.1 eV, is highest (2.88) at the lower end of that range. Within 1.5 eV of the Fermi level it is lowest (0.14) at the upper end of that range."]}, "run_times": {"this_property": ["Our DFT code, r²SCAN single point with density of states (6 atoms, 9×9×9 k-mesh, 17×17×17 k-mesh for the density of states): 51 s on 4 vCPUs (Intel Xeon)."]}}